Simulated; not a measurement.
{"formula": "Ba2RuIrO6", "space_group": "R-3m", "property": "band gap", "method": {"name": "HSE06, without phonons or spin–orbit coupling", "program": "dft", "known_error": "In our one test on a magnet of a 4d or 5d metal HSE06's gap was about 2 eV wider than the measured one, and in 44 magnetic insulators of 3d metals it missed by 0.7 eV on average."}, "notes": ["HSE06's band edges were sought on its k-mesh, at points where the ground state's bands lie at or near their edges, and where its own levels pointed to a narrower gap. So a place that symmetry doesn't fix is usually taken from those bands, and is only rough.", "Spin–orbit coupling, which is left out, may change this gap.", "Coordinates of k are in the reciprocal axes of the conventional cell.", "The remaining notes are on the crystal's structure and ground state.", "The magnetic orders were compared without spin–orbit coupling, which is strong on Ru, and can change which is lowest.", "r²SCAN can choose the wrong magnetic order, or give one to a crystal that really has none."], "caution": "Some of these results are doubtful; see the notes after them.", "structure": {"cell": {"a": 5.745, "c": 28.888}, "sites": [["Ba", "6c", 0, 0, 0.1252], ["Ba", "6c", 0, 0, 0.2887], ["Ru", "6c", 0, 0, 0.4097], ["Ir", "3a", 0, 0, 0], ["Ir", "3b", 0, 0, 0.5], ["O", "18h", 0.1544, 0.8456, 0.4539], ["O", "18h", 0.1648, 0.8352, 0.0401]], "relaxed_in": "r²SCAN", "starting_structure": "a calculated one from the Alexandria database"}, "values": {"band_gap_eV": 1.28, "gap_type": "indirect, but nearly direct", "valence_top_at": "zone-boundary point k = (0, 0.5, 1)", "conduction_bottom_at": "near k = (0.33, 0.3, 0.13)", "least_direct_gap_eV": 1.3, "least_direct_gap_at": "zone-boundary point k = (0, 0.5, 1)", "band_gap_with_spin_orbit_eV": null}, "ground_state": {"method": "r²SCAN", "program": "dft", "energy_above_hull_meV_per_atom": 7, "band_gap_eV": 0.48, "band_gap_with_spin_orbit_eV": 0.4, "magnetic_order": "antiferromagnetic", "kind_of_order_is_decided_in_this_method": false}, "notes_on_the_results": {"notes": ["HSE06 can hold up moments and open a false gap in a compound of a 4d or 5d metal that is really a metal, as many ruthenates and molybdates are.", "HSE06 with spin–orbit coupling isn't set up here for magnets. The change that the coupling makes in r²SCAN would leave a gap of 1.19 eV, but what it does to this partly filled shell there needn't hold in HSE06.", "The remaining notes are on the crystal's structure and ground state.", "The magnetic order is undecided, since a last start reached a state below the one that is given, and no other orders were tried there.", "Relaxed from bonds that are long and short in turn from ion to ion, which the starting structure's symmetry forbids, the crystal reaches a state with opposed spins that lies 23 meV per Ru below the state that is given, with a gap of about 0.6 eV. That shifts atoms by up to 0.30 Å, and the gain includes any tilts or other moves that come with it. So it would distort, and the values are the undistorted crystal's."]}, "run_times": {"this_property": ["HSE06 single point with band energies (20 atoms, 32 k-points, bands at 2 k-points, spin-polarised): 2.0 min on 16 vCPUs (AMD EPYC)."]}}